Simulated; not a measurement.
{"formula": "C8H10K2N2Zn", "space_group": "C2/c", "property": "electronic permittivity and Born charges", "method": {"name": "HSE06 perturbation theory, with the ions held, on the structure from r²SCAN+rVV10", "program": "dft", "known_error": "In our tests of HSE06 on 19 crystals without moments, the electronic permittivity was typically 2% from the measured one, and at worst 35% too low, but no tested crystal was molecular or hydrogen-bonded."}, "notes": ["The indices and the reflectance, at normal incidence, hold well below the gap and above the vibrations, and the polarisability is by Clausius and Mossotti's relation. A single permittivity is a mean over directions, and the single index and the reflectance follow from the mean electronic permittivity. The principal indices are listed lowest first, and the birefringence is their spread.", "Tensors have x along a and y in the plane of a and b, and a Born tensor is that of the atom at its site's listed position, with a row for each direction of the field. An element's sites are numbered in the structure's order.", "The structure's stability wasn't tested in HSE06.", "The remaining notes are on the crystal's structure and ground state.", "The gap in r²SCAN+rVV10 is typically 20 to 30% too narrow, by our tests."], "caution": "The crystal's structure or ground state is in some doubt; see the notes after the results.", "structure": {"cell": {"a": 14.693, "b": 12.473, "c": 7.048, "beta": 111.52}, "sites": [["K", "4c", 0.25, 0.25, 0], ["K", "4e", 0, 0.1121, 0.25], ["Zn", "4e", 0, 0.8196, 0.25], ["C", "8f", 0.0752, 0.2656, 0.6118], ["C", "8f", 0.0994, 0.0889, 0.96], ["C", "8f", 0.1259, 0.3039, 0.5241], ["C", "8f", 0.1607, 0.0329, 0.0853], ["N", "8f", 0.119, 0.4199, 0.0441], ["H", "8f", 0.059, 0.3873, 0.0616], ["H", "8f", 0.1028, 0.4174, 0.8907], ["H", "8f", 0.1189, 0.499, 0.0789], ["H", "8f", 0.1692, 0.3364, 0.4446], ["H", "8f", 0.2126, 0.0172, 0.6964]], "relaxed_in": "r²SCAN+rVV10", "starting_structure": "a measured one from the Crystallography Open Database"}, "values": {"electronic_permittivity": 2.39, "refractive_index": 1.55, "principal_refractive_indices": [1.539, 1.543, 1.553], "birefringence": 0.013, "reflectance_below_the_gap": 0.046, "electronic_polarisability_Å3_per_formula_unit": 22.7, "electronic_permittivity_tensor": [[2.41, 0, 0], [0, 2.37, 0], [0, 0, 2.38]], "born_charges_e": [{"site": "K1", "mean": 1.1, "tensor": [[1.19, 0.09, 0.16], [0.07, 1.09, 0.07], [0.14, 0.14, 1.03]]}, {"site": "K2", "mean": 1.04, "tensor": [[0.9, 0, -0.12], [0, 1.07, 0], [-0.17, 0, 1.14]]}, {"site": "Zn", "mean": 1.35, "tensor": [[1.4, 0, -0.06], [0, 1.33, 0], [-0.06, 0, 1.32]]}, {"site": "C1", "mean": -0.51, "tensor": [[-0.31, 0.14, -0.22], [0.21, -0.62, -0.15], [-0.22, -0.13, -0.6]]}, {"site": "C2", "mean": -0.57, "tensor": [[-0.62, -0.15, 0.16], [-0.14, -0.6, -0.17], [0.18, -0.16, -0.5]]}, {"site": "C3", "mean": -0.71, "tensor": [[-0.82, -0.18, 0.17], [-0.26, -0.68, 0.13], [0.2, 0.08, -0.64]]}, {"site": "C4", "mean": -0.62, "tensor": [[-0.61, 0.12, -0.19], [0.15, -0.58, 0.17], [-0.18, 0.16, -0.68]]}, {"site": "N", "mean": -0.76, "tensor": [[-0.79, 0, -0.07], [-0.03, -0.79, -0.05], [-0.13, -0.11, -0.69]]}, {"site": "H1", "mean": 0.25, "tensor": [[0.18, 0.14, 0.01], [0.07, 0.32, -0.04], [0.09, 0.01, 0.26]]}, {"site": "H2", "mean": 0.24, "tensor": [[0.29, -0.07, 0], [-0.07, 0.28, 0.07], [-0.06, 0.14, 0.13]]}, {"site": "H3", "mean": 0.25, "tensor": [[0.23, -0.04, 0.09], [0.08, 0.28, 0.02], [0.12, -0.02, 0.25]]}, {"site": "H4", "mean": 0.33, "tensor": [[0.3, -0.02, 0.05], [-0.03, 0.34, 0.02], [0.03, 0.03, 0.36]]}, {"site": "H5", "mean": 0.36, "tensor": [[0.4, -0.01, 0.02], [0, 0.31, 0.02], [0.02, 0.03, 0.36]]}]}, "ground_state": {"method": "r²SCAN+rVV10", "program": "dft", "energy_above_hull_meV_per_atom": 384, "magnetic_order": "none"}, "notes_on_the_results": {"notes": ["The remaining notes are on the crystal's structure and ground state.", "Its volume ends 7% smaller than in the measured structure from which it began."]}, "run_times": {"this_property": ["HSE06 single point (46 atoms, 4 k-points): 22 s on 16 vCPUs (Intel Xeon).", "HSE06 DFPT permittivity and Born charges with their ground state (46 atoms, 4 k-points, further k-points of its own for the field's response): 1.9 min on 16 vCPUs (Intel Xeon).", "Together these used 37 vCPU-minutes."]}}